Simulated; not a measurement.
{"property": "core-level binding energies and their shifts (XPS)", "surface": "bare Si₀.₅Ge₀.₅(100), with buckled dimers (p(2×2))", "species": "SiMe3(NMe2) ((dimethylamino)trimethylsilane), adsorbed whole. Its N is bonded to 1 Si of the surface.", "structure_from": "r²SCAN+rVV10 in our DFT code relaxed it, after a search with a learned potential. It's the lowest structure found in which the adsorbate stays whole, and its reactions, which may lead lower, weren't searched for. In that functional it lies at -1.69 eV from the clean slab and the free adsorbate.", "series": ["Core levels after adsorption of trimethylsilyl compounds, Me3SiX, on bare Si₀.₅Ge₀.₅(100), with buckled dimers (p(2×2)), changing the group X", "Core levels after adsorption of SiMe3(NMe2) on the bare (100) faces of group IV, changing the crystal", "Core levels after adsorption of SiMe3(NMe2) on Si₀.₅Ge₀.₅(100), changing how the surface is ended"], "slab": "The slab was cut from the bulk crystal, with 7 atomic layers and an H-capped back. The lowest 2 layers and their H are held. Here its cell has 29 Si, 28 Ge, 31 H, 5 C and N in all, on 1.22 nm², which makes 0.82 of the added species per nm². The alloy is one random arrangement, with each layer half Ge and every dimer Si–Ge, whereas Ge gathers at a real face.", "definition": "A binding energy is the energy that takes one electron out of that atom's core shell, with the other electrons relaxed and the nuclei held, as in the main line of an X-ray photoelectron spectrum (XPS). It counts from the clean face's vacuum level, with the substrate's own lines held where they are on the clean face, as spectra are aligned in practice. A measured spectrum counts from the sample's Fermi level, and so lies several eV lower, so it's the distances between the lines here, the substrate's included, that compare with one. A shift is this line less the other, so that a positive one is a higher binding energy. Its initial-state part is the change in the depth of the shell's Kohn–Sham level without a hole, and its final-state part is the rest, which is negative where the hole is better screened. Satellites, multiplets and vibrations are left out.", "method": "Plane-wave PAW DFT in VASP 6.6.1, in r²SCAN, HSE06 and PBEsol, all on that one structure, with a cutoff of 450 eV, real-space projectors, Gaussian smearing of 0.05 eV, a shifted 2×2 mesh, and the Coulomb kernel cut off across the vacuum. The PAW files are Si_GW, Ge_d, H, C and N_GW. Each energy is the difference of two self-consistent total energies, with and without the hole (ΔSCF). The hole is spherical and has no spin, and the rest of the core is frozen. The runs have no spin. The electron leaves the slab. Our own classical correction turns the thin slab, with a hole in every cell, into a thick solid with one hole. It treats the hole as a charge in a layered dielectric (after Komsa and Pasquarello, Phys. Rev. Lett. 110, 095505, 2013), whose permittivity is the slab's own answer to a field in r²SCAN. With a hole the bands' fillings are held, with few or no empty bands, so VASP's warnings of too few bands and of their order are expected. The energy is minimised until a step gains under 3 meV, or for at most 16 steps (twice, if those still gain over 30), in PBEsol from the ground state's orbitals, and then in each other functional from the last one's. That aims at the state which grows out of the ground state, though where the hole pulls an empty level down, electrons can drift into it. Ge's 3d shell is in the valence, so a hole in its 3p shell stands in for one in 3d. HSE06 took one point of that mesh, plus r²SCAN's change from there to the whole mesh. Charges are Bader's, from critic2, and count the hole's own. They're only a rough guide to a shift, since a hole makes its atom's basin swell, and the border between two atoms of one element moves easily. So a species' gain of Bader electrons overstates what the hole draws from the slab, most of all where its atom is bonded to the surface. A bond here is a distance within about 0.4 Å of the sum of two covalent radii.", "scale": "The calculation gives only differences, so each functional is made to match one measured line of each element, which no shift depends on: Si 2p3/2 at 107.1 eV in SiH4 gas (our estimate from the 107.3 eV that Ozaki et al., 2016 give for Si 2p, which we take for the doublet's centre); N 1s at 405.52 eV in NH3 gas (as given by Jana and Herbert, 2023); C 1s at 290.84 eV in CH4 gas (as given by Wang and Chong, 2025); Ge 3d5/2 at 36.85 eV in GeH4 gas (our estimate from the unresolved doublet's 36.9 eV in Perry and Jolly, 1973, on a later calibration).", "known_errors": "Our lab check was on bare and ended faces of Si, Ge, diamond and SiC, small organic molecules on Si and Ge, and bare III–V faces. r²SCAN missed 31 measured shifts between two lines of one element in one sample by 0.12 eV on average, or 25% of their mean size (HSE06 by 0.12 eV and PBEsol by 0.14 eV), and by 0.6 at most, and had the right sign in 24 of the 25 of 0.2 eV or more. It missed 6 distances between lines of unlike elements by 0.17 eV on average, or 0.06% (HSE06 by 0.16 eV and PBEsol by 0.24 eV), and by 0.3 at most. In a change of those from one species or surface to another it missed by 0.23 eV, or 25% of the changes' mean size. That met our own marks. It had no case like this one, with such a species on this sort of substrate, so these values' errors may be larger. On the molecules by which we chose the PAW files, r²SCAN's shifts differed on average from those of all-electron PySCF, whose whole core relaxes, by 0.18 eV for Si (7%; 6 molecules; 0.11 eV in the final-state part alone), 0.04 eV for N (1%; 8 molecules; 0.02 eV in the final-state part alone), 0.05 eV for C (1%; 10 molecules; 0.03 eV in the final-state part alone) and 0.04 eV for Ge (1%; 5 molecules; 0.10 eV in the final-state part alone). In tests on a few insulators and semiconductors, a line moved by 0.03 eV on average and 0.16 at most with the holes twice as far apart, at the same coverage (21 holes, in PBEsol); by 0.03 eV on average and 0.10 at most with a thicker slab (9 holes, in PBEsol); by 0.01 eV on average and 0.08 at most with a finer k-mesh (15 holes, in PBEsol); by 0.03 eV on average and 0.13 at most with a cutoff of 600 eV and exact projectors (9 holes, in r²SCAN). Between our thin slabs of one compound, the distance of the substrate's own lines from each other varies by up to about 0.4 eV (0.7 in SrTiO₃). No shift of a surface species from a free molecule was checked against measurements, and such a one also has the error of the face's vacuum level. The lines are for this coverage, and include the field of the species in the other cells. In three PBEsol tests outside metals, a quarter of the coverage moved a line by 0.14 to 0.37 eV, or 14 to 27% of the species' change to the vacuum level. A line also depends on its structure: bonds 0.02 Å shorter moved one molecule's Hf 4f by 0.22 eV.", "substrate": {"about": "Its own lines are of a hole on one atom near the clean slab's middle, which is only 4 Å under its outermost atoms, moved by their initial-state shifts to the mean of that element's atoms there.", "binding_energy_eV": {"Si 2p3/2": {"r²SCAN": 104.21, "HSE06": 104.23, "PBEsol": 104.29}, "Ge 3d5/2": {"r²SCAN": 33.92, "HSE06": 33.94, "PBEsol": 33.93}}, "standard_deviation_of_those_atoms'_levels_in_r²SCAN_eV": {"Si": 0.13, "Ge": 0.08}, "electronic_permittivity_in_the_slab's_middle_in_r²SCAN": 13.5, "change_of_the_vacuum_level_from_the_clean_face's_in_r²SCAN_eV": -1.32}, "lines": [{"line": "Si 2p3/2", "atom": "Si1", "which_is": "Si in SiMe3(NMe2), bonded to 3 C and N", "atoms_like_it_with_itself": 1, "bond_lengths_ang": {"C": [1.86, 1.86, 1.87], "N": [1.86]}, "height_over_the_clean_face's_outermost_heavy_atom_ang": 2.4, "binding_energy_eV": {"r²SCAN": 106.6, "HSE06": 106.6, "PBEsol": 106.49}, "shifts": [{"from": "the substrate's own line", "eV": {"r²SCAN": 2.39, "HSE06": 2.37, "PBEsol": 2.19}, "initial-state_part_in_r²SCAN_eV": 0.75, "final-state_part_in_r²SCAN_eV": 1.64}, {"from": "free SiMe3(NMe2)'s Si bonded to N and 3 C", "eV": {"r²SCAN": 0.75, "HSE06": 0.72, "PBEsol": 0.63}, "initial-state_part_in_r²SCAN_eV": 2.25, "final-state_part_in_r²SCAN_eV": -1.5}], "in_r²SCAN": {"bader_charge_without_and_with_the_hole_e": [2.83, 1.96], "species'_gain_of_bader_electrons_with_the_hole": 0.16, "correction_for_the_hole's_images_already_included_eV": 2.94}}, {"line": "N 1s", "atom": "N2", "which_is": "N in SiMe3(NMe2), bonded to 2 C and Si, and to Si of the surface", "atoms_like_it_with_itself": 1, "bond_lengths_ang": {"C": [1.5, 1.5], "Si": [1.86], "surface Si": [1.98]}, "height_over_the_clean_face's_outermost_heavy_atom_ang": 1.4, "binding_energy_eV": {"r²SCAN": 405.31, "HSE06": 405.34, "PBEsol": 405.31}, "shifts": [{"from": "free SiMe3(NMe2)'s N bonded to 2 C and Si", "eV": {"r²SCAN": 1.58, "HSE06": 1.58, "PBEsol": 1.43}, "initial-state_part_in_r²SCAN_eV": 3.79, "final-state_part_in_r²SCAN_eV": -2.21}], "in_r²SCAN": {"bader_charge_without_and_with_the_hole_e": [-1.59, -1.38], "species'_gain_of_bader_electrons_with_the_hole": 0.21, "correction_for_the_hole's_images_already_included_eV": 2.71}}, {"line": "C 1s", "atom": "C3", "which_is": "C in SiMe3(NMe2), bonded to 3 H and N", "atoms_like_it_with_itself": 2, "bond_lengths_ang": {"H": [1.09, 1.09, 1.09], "N": [1.5]}, "height_over_the_clean_face's_outermost_heavy_atom_ang": 2.2, "binding_energy_eV": {"r²SCAN": 291.05, "HSE06": 291.03, "PBEsol": 290.92}, "shifts": [{"from": "free SiMe3(NMe2)'s C bonded to 3 H and N", "eV": {"r²SCAN": -0.11, "HSE06": -0.14, "PBEsol": -0.23}, "initial-state_part_in_r²SCAN_eV": 1.9, "final-state_part_in_r²SCAN_eV": -2.01}], "in_r²SCAN": {"bader_charge_without_and_with_the_hole_e": [0.22, -0.84], "species'_gain_of_bader_electrons_with_the_hole": 0.21, "correction_for_the_hole's_images_already_included_eV": 2.77}}, {"line": "C 1s", "atom": "C4", "which_is": "C in SiMe3(NMe2), bonded to 3 H and Si", "atoms_like_it_with_itself": 3, "bond_lengths_ang": {"H": [1.09, 1.09, 1.09], "Si": [1.86]}, "height_over_the_clean_face's_outermost_heavy_atom_ang": 2.5, "binding_energy_eV": {"r²SCAN": 289.63, "HSE06": 289.61, "PBEsol": 289.58}, "shifts": [{"from": "free SiMe3(NMe2)'s C bonded to 3 H and Si", "eV": {"r²SCAN": -0.04, "HSE06": -0.09, "PBEsol": -0.16}, "initial-state_part_in_r²SCAN_eV": 1.61, "final-state_part_in_r²SCAN_eV": -1.65}], "in_r²SCAN": {"bader_charge_without_and_with_the_hole_e": [-0.8, -1.44], "species'_gain_of_bader_electrons_with_the_hole": 0.14, "range_of_the_like_atoms'_initial-state_shifts_from_this_one_eV": [-0.05, 0.2], "correction_for_the_hole's_images_already_included_eV": 2.92}}, {"line": "Si 2p3/2", "atom": "Si5", "which_is": "surface Si bonded to Si and 2 Ge, and to N of the species", "atoms_like_it_with_itself": 1, "bond_lengths_ang": {"Si": [2.4], "Ge": [2.44, 2.54], "species N": [1.98]}, "height_over_the_clean_face's_outermost_heavy_atom_ang": -0.4, "binding_energy_eV": {"r²SCAN": 104.91, "HSE06": 104.97, "PBEsol": 104.94}, "shifts": [{"from": "the substrate's own line", "eV": {"r²SCAN": 0.7, "HSE06": 0.74, "PBEsol": 0.64}, "initial-state_part_in_r²SCAN_eV": 0.6, "final-state_part_in_r²SCAN_eV": 0.1}], "in_r²SCAN": {"bader_charge_without_and_with_the_hole_e": [0.47, -0.22], "correction_for_the_hole's_images_already_included_eV": 2.39}}], "agreement_of_the_functionals": {"shifts_whose_sign_they_agree_on": 5, "shifts_whose_sign_they_disagree_on": 0, "other_shifts_within_0.1_eV_of_zero_in_one_or_more": 1, "their_mean_span": "0.13 eV, or 14% of the shifts' mean size"}, "clean_face's_top_atoms'_binding_energies_in_r²SCAN_eV": ["Si bonded to 3 Ge, 0.9 Å deep: 104.36", "Si bonded to Si and 2 Ge, 0.9 Å deep: 104.31", "Si bonded to 2 Si and Ge, 0.9 Å deep: 104.28", "Si bonded to Si and 3 Ge, 1.6 Å deep: 104.17"], "structure": {"about": "In Å, with z along the outward normal. The atoms with lines are numbered, and the rest of the species and the slab's nearest atoms follow.", "cell_ang": [[11.067, 0.0, 0.0], [0.0, 11.067, 0.0], [0.0, 0.0, 25.0]], "atoms": ["Si1 0.00 0.00 0.00", "N2 1.23 0.93 -1.04", "C3 2.50 1.02 -0.25", "C4 0.61 -1.75 0.13", "Si5 1.66 0.19 -2.83", "C -1.69 0.35 -0.68", "H -1.78 0.26 -1.76", "H -2.40 -0.36 -0.24", "H -2.01 1.36 -0.39", "H -0.19 -2.38 0.53", "H 1.46 -1.80 0.82", "H 0.92 -2.18 -0.82", "C 0.05 0.74 1.72", "H 0.98 0.52 2.25", "H -0.76 0.27 2.28", "H -0.12 1.81 1.74", "C 0.70 2.31 -1.24", "H 1.49 2.95 -1.63", "H 0.34 2.72 -0.30", "H -0.13 2.28 -1.95", "H 2.83 0.02 0.03", "H 2.32 1.62 0.64", "H 3.27 1.49 -0.85", "Si 2.56 2.04 -4.06", "Ge -0.30 -0.80 -3.91", "Ge 3.46 -1.54 -2.38", "Ge 4.25 3.09 -2.58", "Ge -2.14 4.12 -2.48", "Ge -1.36 -2.64 -2.53", "Ge -3.04 2.29 -3.96", "Si 0.37 -4.12 -3.36", "Si -0.44 -6.16 -4.12", "Si 3.78 0.72 -5.58", "Ge 1.03 -2.02 -5.55", "Ge -1.72 0.68 -5.30"]}, "run_times": ["the ground state of a slab in VASP, in PBEsol and then r²SCAN, with its answer to a field (94 atoms): 1,438 s on 16 vCPUs (AMD EPYC).", "the ground state of a slab in VASP, in PBEsol and then r²SCAN and then HSE06 (94 atoms): 2,066 s on 16 vCPUs (AMD EPYC).", "a core hole of a slab in VASP, in PBEsol and then r²SCAN, 5 runs (94 atoms): 327 to 668 s each on 16 vCPUs (AMD EPYC, Intel Xeon).", "a core hole of a slab in VASP, in PBEsol and then r²SCAN and then HSE06, 5 runs (94 atoms): 706 to 1,238 s each on 16 vCPUs (AMD EPYC, Intel Xeon)."]}